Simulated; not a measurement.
{"formula": "GaN", "space_group": "P4_2/mnm", "property": "orbital make-up of the electronic states", "method": {"name": "r²SCAN, with Löwdin's projections of the states", "program": "our DFT code", "known_error": "In our tests on 61 crystals, our DFT code and VASP agreed within 0.05 eV on a centre and 1 point on a share nine times in ten, but another choice of orbitals often changes a share by 10 to 60% of itself, and typically moves a centre by 0.1 eV, or by 0.3 for an early metal's d and 0.7 for a metal's p."}, "notes": ["Our DFT code projects the states on free atoms' orbitals, made orthogonal by Löwdin's method, and our own script averages over energy, so counts and shares are approximate.", "A shell's centre is the mean energy of the middle 80% of its filled states, over all its element's atoms, and its marks are the means around their 10% and 90% points. Its count includes its share of the bonds, so a formally empty shell has one too.", "What a shell has below the lowest energy that is counted, as in the 2s bands of N, O and F, is left out, so its count can be short.", "Energies are from the valence-band top, and states are counted down to −12 eV, or −17 for Ga 4s. A shell may have gaps between its marks, so its centre is a mean and needn't be a level. Weight in a distant band can pull a mark far out, and the centre too.", "The shares of the highest filled and the lowest empty state are means over any states that are degenerate with them. Those within 0.3 eV can differ, since a flatter band nearby can outweigh that state.", "The remaining notes are on the crystal's structure and ground state.", "The gap in r²SCAN is typically 20 to 30% too narrow, by our tests."], "caution": "Some of these results are doubtful; see the notes after them.", "structure": {"cell": {"a": 5.468, "c": 3.182}, "sites": [["Ga", "4f", 0.1792, 0.1792, 0], ["N", "4g", 0.1828, 0.8172, 0]], "relaxed_in": "r²SCAN", "starting_structure": "a calculated one from the Alexandria database"}, "values": {"filled_shells": {"Ga 4s": {"electrons_per_atom": 0.7, "centre_eV": -7.22, "lower_mark_eV": -15.9, "upper_mark_eV": -3.2}, "Ga 4p": {"electrons_per_atom": 1.0, "centre_eV": -3.38, "lower_mark_eV": -8.1, "upper_mark_eV": -1.3}, "N 2p": {"electrons_per_atom": 4.3, "centre_eV": -2.74, "lower_mark_eV": -5.9, "upper_mark_eV": -0.8}}, "shares_within_0.3_eV_of_the_valence_band_top_percent": {"N 2p": 92, "Ga 4p": 3, "the rest": 4}, "shares_within_0.3_eV_of_the_conduction_band_bottom_percent": {"Ga 4s": 48, "N 2p": 6, "Ga 4p": 4, "the rest": 41}, "shares_of_the_highest_filled_state_percent": {"N 2p": 94, "Ga 4p": 2, "the rest": 4}, "shares_of_the_lowest_empty_state_percent": {"Ga 4s": 55, "the rest": 44}}, "ground_state": {"method": "r²SCAN", "program": "our DFT code", "energy_above_hull_meV_per_atom": 56, "magnetic_order": "none"}, "notes_on_the_results": {"notes": ["The rest of the states lies in shells that aren't named, such as most elements' outer s, or in no orbital, as between the atoms. At the conduction-band bottom it is so large that the named shells are a poor description.", "The remaining notes are on the crystal's structure and ground state.", "The crystal lies 56 meV per atom above another structure of this formula, one from the Materials Project in space group P6_3mc."]}, "run_times": {"this_property": ["Our DFT code, r²SCAN single point with density of states (8 atoms, 200 k-points, 1,700-point k-mesh for the density of states): 18 s on 4 vCPUs (AMD EPYC)."]}}